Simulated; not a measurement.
{"formula": "CuSO4", "space_group": "P-1", "property": "effective masses", "method": {"name": "r²SCAN without spin–orbit coupling or phonons, as the bare bands' conductivity masses, averaged over each edge's carriers at 300 K", "program": "The DFT code and BoltzTraP2 26.3.1"}, "notes": ["A carrier's mass is the harmonic mean over directions.", "The distance to the next band is the least at one k-point, among the states within 0.1 eV of the edge.", "The moments are held in their order, which a real crystal may have lost at 300 K. Another order, even of nearly the same energy, can halve or double a heavy mass.", "Values are capped at 50 mₑ. A heavier mass is only rough, and the interpolation's noise can make it far too light.", "The remaining notes are on the crystal's structure and ground state.", "r²SCAN can choose the wrong magnetic order, or give one to a crystal that really has none."], "caution": "Some of these results are doubtful; see the notes after them.", "values": {"electron_mass_mₑ": 15, "electron_masses_by_direction_mₑ": {"at 11° from [1−11]": 7.7, "at 18° from [110]": 16, "at 23° from the normal to the bc plane": "over 50"}, "electron_density_of_states_mass_mₑ": 13, "effective_density_of_conduction_states_at_300_K_per_cm3": 1.2e+21, "distance_to_the_next_conduction_band_of_its_spin_eV": 0.0, "hole_mass_mₑ": 2.7, "hole_masses_by_direction_mₑ": {"at 11° from [011]": 1.8, "at 20° from [1−10]": 3.2, "at 13° from [11−1]": 4.3}, "hole_density_of_states_mass_mₑ": 2.6, "effective_density_of_valence_states_at_300_K_per_cm3": 1.1e+20, "distance_to_the_next_valence_band_of_its_spin_eV": 0.26}, "structure": {"cell": {"a": 4.805, "b": 4.64, "c": 7.391, "alpha": 84.8, "beta": 69.92, "gamma": 75.13}, "sites": [["Cu", "1a", 0, 0, 0], ["Cu", "1h", 0.5, 0.5, 0.5], ["S", "2i", 0.159, 0.413, 0.2329], ["O", "2i", -0.0784, 0.3089, 0.3931], ["O", "2i", -0.0612, 0.2613, 0.7907], ["O", "2i", 0.2251, 0.2561, 0.0523], ["O", "2i", 0.4467, 0.3374, 0.2809]], "relaxed_in": "r²SCAN", "starting_structure": "a calculated one from the Open Quantum Materials Database"}, "ground_state": {"method": "r²SCAN", "program": "dft", "energy_above_hull_meV_per_atom": 18, "magnetic_order": "antiferromagnetic"}, "notes_on_the_results": {"notes": ["Electrons: 7.69 mₑ at 11° from [1−11], 16.2 at 18° from [110] and 72 at 23° from the normal to the bc plane, with a harmonic mean of 14.6. Their density-of-states mass, with all bands and valleys, is 13.3 mₑ. At the edge's own wavevector, the next band of its spin lies 0.16 eV higher. Among the states within 0.1 eV of the edge, that vertical distance falls to zero.", "The gap of these bands, 1.53 eV, is well under HSE06's, 3.86, but HSE06 can overstate the gaps of such compounds, so either may be the nearer.", "The magnetic cell is twice as large as the crystal's primitive cell. That folds the bands, so the next band can be the same one, brought from another wavevector.", "The remaining notes are on the crystal's structure and ground state.", "The crystal's relaxation moved far from the starting structure.", "The crystal lies 18 meV per atom above another structure of this formula, a measured one (COD 9009830) in space group Pnma.", "Without a U, the gap in r²SCAN of a compound with moments on an open d shell can be several times too narrow."], "on_the_method": {"known_error": "We have no test on magnets or on bands as narrow as its electrons', whose masses depend strongly on the functional, and whose real carriers often hop as small polarons."}}, "run_times": {"this_property": ["r²SCAN single point with band energies, 4 runs (24 atoms, 160 k-points, spin-polarised): from 51 s (bands at 113 k-points) to 87 s (bands at 320 k-points) on 16 vCPUs (Intel Xeon), summing to 4.4 min.", "BoltzTraP2, band interpolation and Boltzmann transport (24 atoms, 10 bands, 372 irreducible k-points): 6 s on 4 vCPUs (AMD EPYC).", "Together these used 71 vCPU-minutes."]}}